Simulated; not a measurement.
{"formula": "CsAgZrTe3", "space_group": "P2_1/m", "property": "Bader charges", "method": {"name": "r²SCAN+rVV10, with Bader's analysis of the density", "program": "our DFT code", "known_error": "In our tests on over 100 crystals, our DFT code's and VASP's mean charges of an element differed by 0.01 e in the median, and by about 0.3 e at most, in perchlorates, where our DFT code's match a calculation with all the electrons."}, "notes": ["Sites are numbered by element in the order of the structure's list, and are given only where an element's atoms differ by 0.05 e or more.", "A Bader charge is not an oxidation state: in a salt it's usually smaller, and in an alloy it also counts how the atoms share the space.", "Our own script averages the atoms' charges, and gives any maximum of the density on a bond between two like atoms of a non-metal or metalloid to those atoms.", "The values leave out spin–orbit coupling.", "The remaining notes are on the crystal's structure and ground state.", "The ground state's two gaps alone don't show whether spin–orbit coupling has inverted the bands.", "r²SCAN+rVV10 puts Cu's and Ag's filled d levels too high, so such a compound's gap is typically 0.6 to 1.1 eV too narrow, and can close.", "With spin–orbit coupling a gap in r²SCAN+rVV10 is usually too narrow, unless the bands are inverted, so it needn't be nearer the real one than the gap without."], "structure": {"cell": {"a": 9.547, "b": 4.256, "c": 10.951, "beta": 113.59}, "sites": [["Cs", "2e", 0.2495, 0.25, 0.2251], ["Ag", "2e", 0.4252, 0.25, 0.8988], ["Zr", "2e", 0.8034, 0.25, 0.3363], ["Te", "2e", 0.3915, 0.25, 0.6336], ["Te", "2e", 0.7501, 0.25, 0.0624], ["Te", "2e", 0.9686, 0.25, 0.6314]], "relaxed_in": "r²SCAN+rVV10", "starting_structure": "a calculated one, made by putting other elements into a structure from the Materials Project or the Crystallography Open Database and relaxing it with the learned potential PET-OMat"}, "values": {"mean_charges_e": {"Cs": 0.77, "Ag": 0.05, "Zr": 1.82, "Te": -0.88}, "charges_of_unlike_sites_e": {"Te1": -0.91, "Te2": -0.71, "Te3": -1.02}, "mean_basin_volumes_Å3": {"Cs": 38.7, "Ag": 21.5, "Zr": 15.2, "Te": 42.5}}, "ground_state": {"method": "r²SCAN+rVV10", "program": "our DFT code", "energy_above_hull_meV_per_atom": 0, "magnetic_order": "none"}, "run_times": {"this_property": ["Our DFT code, r²SCAN+rVV10 single point with Bader charges (12 atoms, 120 k-points): 14 s on 16 vCPUs (Intel Xeon)."]}}